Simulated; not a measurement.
{"formula": "La2Ti2O7", "space_group": "Cmc2_1", "property": "band gap under pressure", "method": {"name": "r²SCAN, from cells of slightly less and more volume with the shape and atoms relaxed, at 0 K", "program": "dft", "known_error": "In our tests of r²SCAN on nine mostly stiff crystals without moments, the gap's dE/d ln V was on average 1.0 eV from the measured one and its dE/dP 7 meV per GPa, though a soft crystal's error per GPa can be many times that."}, "notes": ["The remaining notes are on the crystal's structure and ground state.", "A real form can lie above another if it is made at high pressure or temperature. DFT can also misrank two forms, as r²SCAN puts rutile above anatase, and hcp Co above bcc.", "In a wide-gap oxide of Ti, V, Nb, Ta, Mo or W, the gap in r²SCAN is typically 0 to 15% below the measured edge of absorption, by our tests."], "caution": "Some of these results are doubtful; see the notes after them.", "values": {"gap_slope_with_pressure_meV_per_GPa": null, "gap_slope_with_log_volume_eV": null, "least_direct_gap_slope_with_log_volume_eV": 3.36, "hydrostatic_bulk_modulus_GPa": 133}, "structure": {"cell": {"a": 3.907, "b": 25.594, "c": 5.584}, "sites": [["La", "4a", 0, 0.0524, 0], ["La", "4a", 0, 0.2021, 0.4176], ["Ti", "4a", 0, 0.337, 0.4587], ["Ti", "4a", 0, 0.4391, 0.9979], ["O", "4a", 0, 0.0497, 0.5283], ["O", "4a", 0, 0.1535, 1.0007], ["O", "4a", 0, 0.2805, 0.6738], ["O", "4a", 0, 0.2977, 0.194], ["O", "4a", 0, 0.3829, 0.8102], ["O", "4a", 0, 0.4077, 0.3177], ["O", "4a", 0, 0.4889, 0.7384]], "relaxed_in": "r²SCAN", "starting_structure": "a calculated one from the Materials Project"}, "ground_state": {"method": "r²SCAN", "program": "dft", "energy_above_hull_meV_per_atom": 6, "band_gap_eV": 3.29, "magnetic_order": "none"}, "notes_on_the_results": {"notes": ["With 2% less and more volume (steps of 0.02 in ln V), and the shape and atoms relaxed, the pressure changes by +2.83 and −2.48 GPa, which is a bulk modulus of 133 GPa. Each 1% of volume changes a by 0.03%, b by 0.45% and c by 0.51%.", "The r²SCAN gap changes by −39 meV when squeezed and by +50 meV when stretched. Those make no single slope. The squeezed side alone gives a dE/d ln V of 1.93 eV and the stretched side 2.51, and neither counts as a result.", "The least direct gap changes by −68 meV when squeezed and by +67 meV when stretched, so its dE/d ln V is 3.36 eV and its dE/dP is −25.3 meV per GPa.", "The remaining notes are on the crystal's structure and ground state.", "The crystal lies 6 meV per atom above another structure of this formula, a measured one (COD 1001022) in space group P2_1."]}, "run_times": {"this_property": ["r²SCAN relaxation in a fixed cell, 8 runs (22 atoms, 160 k-points): from 47 s (5 steps) to 2.1 min (8 steps) on 16 vCPUs (AMD EPYC), summing to 12 min.", "r²SCAN single point with band energies, 3 runs (22 atoms, 40 k-points, bands at 36 k-points): 9 to 15 s each on 16 vCPUs (AMD EPYC), summing to 39 s.", "Together these used 3.3 vCPU-hours."]}}